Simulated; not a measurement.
{"material": "amorphous Ta₇₆Ti₂₄ oxide", "family": "amorphous high-κ oxides", "design": {"base": "Ta", "second": "Ti", "second_percent": 24, "third": null, "third_percent": 0, "fourth": null, "fourth_percent": 0, "nitrogen": 0}, "nominal_atomic_percent": {"O": 70.41, "Ta": 22.49, "Ti": 7.1}, "method": "One cell of this glass, which learned potentials quenched from the melt and DFT then relaxed. One cell's values scatter about the glass's. Springs kept the hot anions from pairing. So fast a quench leaves more disorder than a real glass has, and the composition may really crystallise or unmix. VASP then calculated the cells in r²SCAN+rVV10 at one k-point, without spin. A cell counts as relaxed if no force is over 0.15 eV/Å. A learned potential proposes how the ions follow a strain or a field, and directions in which it slides are pinned. That can leave one cell's modulus a fifth too high. The moduli are Voigt's averages, an upper bound. Neighbours are counted within 1.32 times the cation's usual distance to its three nearest anions, and their means are over the cations. The mean bond length averages each kind of bond's median. The formation energy is from the elements' crystals and molecules, whose runs had their own cutoff and k-meshes, with no correction. The electrons' responses are plain r²SCAN's. The spectrum is of independent electrons on a finer mesh, with the empty bands raised by HSE06's shift. Tauc's line is fitted where α is 30,000 to 200,000 per cm, and no gap is given where it ends well below the cells' lowest transitions. The index is at 633 nm, from ε∞ in a finite field, with that spectrum's dispersion.", "check_against_measurements": {"summary": "Against measurements on dense films and bulk glasses of oxides and oxynitrides, this method's mean error, and its root-mean-square error in a change, were: density 1% low and 5% (45 cases); Young's modulus 18% low and 21% (29 cases); index 1% high and 3% (34 cases); dielectric constant κ 3% low and 37% (76 cases); Tauc gap 13% low and 23% (31 cases, and 1 with no value). Over amorphous materials of all sorts, they were 1% high and 2% for 50 bond lengths, and 1% high and 13% for 53 coordination numbers. No formation energy or thermal conductivity was compared.", "properties": {"density": {"bar": "met", "least_change_taken_as_resolved": "12%"}, "Young's modulus": {"bar": "missed, with an error in a change of 21% (23% among films), against a bar of 11% and 64% for predicting no change", "least_change_taken_as_resolved": "26%"}, "refractive index": {"bar": "missed, with an error in a change of 4.1% among films, against a bar of 3.5% and 19% for predicting no change", "least_change_taken_as_resolved": "7%"}, "dielectric constant κ": {"bar": "missed, with an error in a change of 37% (45% among films), against a bar of 15% and 90% for predicting no change", "least_change_taken_as_resolved": "57%"}, "Tauc gap": {"bar": "missed, with an error in a change of 23%, against a bar of 9% and 39% for predicting no change", "least_change_taken_as_resolved": "26%"}, "mean bond length": {"bar": "missed, with an error in a change of 2.7% among films, against a bar of 2% and 22% for predicting no change", "least_change_taken_as_resolved": "4%"}, "mean coordination number": {"bar": "missed, with an error in a change of 13% (15% among films), against a bar of 10% and 69% for predicting no change", "least_change_taken_as_resolved": "17%"}}}, "atoms_in_the_cell": {"O": 69, "Ta": 22, "Ti": 7}, "density_g_per_cm3": 7.2, "youngs_modulus_gpa": 110.751, "mean_coordination": 5.828, "mean_bond_length_angstrom": 1.967, "formation_energy_ev_per_atom": -3.082, "static_dielectric_constant": 24.535, "refractive_index": 2.241, "tauc_gap_ev": 4.153, "bulk_modulus_gpa": 90.768, "shear_modulus_gpa": 42.707, "electronic_dielectric_constant": 4.783, "hse06_gap_between_levels_at_gamma_ev": 3.884, "failures": [], "structure_from_the_learned_potential": {"cubic_cell_side_angstrom": 10.866, "positions_angstrom": {"O": [[6.282, 1.274, 3.23], [3.002, 5.731, 5.07], [7.072, 5.812, 3.351], [3.798, 8.679, 3.311], [1.576, 2.041, 10.658], [6.841, 7.871, 6.817], [1.404, 9.3, 4.339], [3.004, 3.377, 5.91], [10.25, 7.763, 3.122], [3.14, 8.865, 6.366], [9.313, 1.763, 2.851], [2.505, 0.51, 5.626], [4.887, 3.695, 7.953], [8.375, 6.055, 5.567], [0.261, 4.511, 5.398], [3.141, 0.359, 2.814], [2.714, 9.71, 9.085], [4.554, 10.657, 7.583], [4.701, 3.266, 1.587], [9.68, 8.572, 5.819], [6.424, 2.795, 10.339], [1.178, 7.273, 5.839], [5.132, 8.756, 0.443], [1.657, 1.25, 8.222], [5.655, 5.328, 5.893], [5.014, 0.555, 0.92], [9.053, 6.18, 1.322], [8.749, 10.164, 3.405], [8.787, 9.468, 0.878], [4.629, 6.161, 1.152], [6.793, 1.733, 7.924], [7.578, 0.676, 1.005], [7.576, 3.493, 1.794], [1.829, 6.944, 3.099], [7.849, 4.189, 7.545], [1.205, 2.324, 3.952], [8.037, 10.169, 7.524], [3.098, 5.874, 7.882], [8.773, 3.793, 4.411], [4.166, 1.567, 9.469], [10.635, 0.36, 4.923], [3.075, 7.182, 10.131], [6.172, 9.703, 2.4], [1.695, 5.528, 0.702], [2.613, 4.39, 2.882], [5.634, 5.669, 9.498], [4.788, 7.569, 5.303], [1.486, 4.001, 8.532], [5.331, 8.289, 8.578], [10.525, 4.904, 2.736], [10.683, 5.572, 9.862], [3.279, 4.275, 10.236], [7.198, 8.438, 4.307], [5.694, 10.13, 5.458], [2.574, 9.319, 0.941], [9.175, 7.821, 8.644], [9.625, 1.185, 8.595], [0.282, 10.612, 2.496], [10.234, 5.847, 7.313], [7.984, 0.868, 5.31], [0.708, 9.598, 7.297], [8.043, 5.115, 9.89], [10.07, 1.469, 0.292], [0.299, 10.118, 10.122], [7.363, 7.824, 10.322], [9.556, 2.538, 6.428], [6.678, 10.252, 9.647], [1.082, 7.446, 8.759], [0.228, 7.687, 0.443]], "Ta": [[0.384, 6.501, 2.001], [2.799, 7.682, 4.673], [2.323, 10.447, 7.341], [6.532, 4.077, 8.992], [7.409, 8.661, 8.479], [9.093, 6.508, 10.309], [6.887, 10.442, 4.087], [1.662, 0.463, 3.949], [1.823, 4.041, 4.579], [4.164, 9.835, 1.862], [6.729, 6.8, 5.012], [10.819, 7.661, 7.131], [3.538, 4.734, 1.27], [1.623, 8.758, 10.306], [10.286, 9.266, 4.203], [8.488, 4.746, 2.733], [6.148, 2.014, 1.454], [1.738, 5.645, 9.487], [9.273, 4.545, 6.296], [4.03, 4.841, 6.671], [9.516, 0.306, 1.616], [2.616, 2.62, 9.32]], "Ti": [[0.151, 0.987, 9.69], [4.922, 7.248, 10.204], [8.377, 1.112, 7.294], [7.012, 9.698, 0.612], [9.441, 1.798, 4.658], [5.555, 0.667, 8.798], [5.005, 8.875, 6.683]]}}, "structure_relaxed_by_dft": {"cubic_cell_side_angstrom": 10.772, "positions_angstrom": {"O": [[6.245, 1.273, 3.205], [2.965, 5.653, 5.048], [6.924, 5.709, 3.308], [3.775, 8.652, 3.346], [1.597, 2.193, 10.461], [6.791, 7.74, 6.785], [1.403, 9.198, 4.283], [2.95, 3.311, 5.848], [10.172, 7.603, 3.155], [3.087, 8.8, 6.339], [9.294, 1.62, 2.786], [2.537, 0.515, 5.544], [4.63, 3.526, 7.957], [8.348, 5.995, 5.433], [0.256, 4.571, 5.351], [3.118, 0.443, 2.734], [2.574, 9.77, 9.093], [4.48, 10.583, 7.545], [4.688, 3.194, 1.526], [9.522, 8.509, 5.812], [6.365, 2.663, 10.201], [1.141, 7.221, 5.807], [5.061, 8.676, 0.451], [1.657, 1.344, 8.044], [5.637, 5.242, 5.962], [5.068, 0.477, 0.862], [8.947, 6.123, 1.327], [8.701, 10.002, 3.238], [8.688, 9.28, 0.752], [4.664, 6.088, 1.112], [6.74, 1.773, 7.819], [7.589, 0.623, 0.995], [7.555, 3.427, 1.725], [1.855, 6.833, 3.069], [7.734, 4.163, 7.429], [0.98, 2.277, 4.001], [7.895, 10.103, 7.43], [3.157, 5.977, 7.832], [8.703, 3.716, 4.351], [4.089, 1.461, 9.488], [10.565, 0.266, 4.902], [3.03, 7.191, 10.094], [6.136, 9.596, 2.417], [1.709, 5.478, 0.71], [2.624, 4.243, 2.857], [5.562, 5.574, 9.307], [4.733, 7.463, 5.282], [1.563, 4.092, 8.318], [5.239, 8.241, 8.493], [10.446, 4.79, 2.69], [10.592, 5.516, 9.823], [3.274, 4.292, 10.121], [7.174, 8.365, 4.304], [5.644, 10.059, 5.408], [2.536, 9.186, 1.027], [9.104, 7.806, 8.642], [9.579, 1.115, 8.498], [0.325, 10.464, 2.454], [10.09, 5.819, 7.324], [8.042, 0.841, 5.213], [0.663, 9.555, 7.266], [7.947, 4.976, 9.808], [9.914, 1.65, 0.296], [0.231, 10.216, 10.431], [7.172, 7.645, 10.204], [9.531, 2.534, 6.38], [6.6, 10.158, 9.569], [1.055, 7.448, 8.728], [0.179, 7.634, 0.457]], "Ta": [[0.377, 6.408, 1.981], [2.763, 7.613, 4.647], [2.295, 10.413, 7.287], [6.446, 3.971, 8.845], [7.324, 8.59, 8.404], [8.959, 6.414, 10.214], [6.891, 10.403, 4.081], [1.648, 0.433, 3.906], [1.789, 3.985, 4.534], [4.144, 9.771, 1.875], [6.671, 6.727, 4.965], [10.692, 7.638, 7.1], [3.536, 4.679, 1.242], [1.552, 8.745, 10.297], [10.165, 9.158, 4.18], [8.401, 4.697, 2.701], [6.158, 1.985, 1.41], [1.742, 5.655, 9.407], [9.226, 4.507, 6.237], [3.96, 4.827, 6.634], [9.535, 0.164, 1.426], [2.701, 2.67, 9.074]], "Ti": [[0.158, 1.136, 9.699], [4.905, 7.164, 10.11], [8.348, 1.134, 7.182], [6.889, 9.607, 0.626], [9.559, 1.838, 4.504], [5.519, 0.702, 8.746], [4.939, 8.81, 6.634]]}}, "run_times": ["melt and quench on the learned potential PET-MAD-S 1.6 (with VASP's single points, to correct its pressure), 6 runs (98 atoms): 5,637 to 8,111 s each on 4 vCPUs (AMD EPYC, Intel Xeon).", "r²SCAN+rVV10 relaxation in VASP, 6 runs (98 atoms): 820 to 6,377 s each on 16 vCPUs (AMD EPYC).", "r²SCAN response to a field in VASP, 4 runs (98 atoms): 1,862 to 3,033 s each on 16 vCPUs (AMD EPYC).", "r²SCAN+rVV10 force constants in VASP, 4 runs (98 atoms): 597 to 1,219 s each on 16 vCPUs (AMD EPYC, Intel Xeon).", "r²SCAN+rVV10 elastic constants in VASP, 6 runs (98 atoms): 972 to 1,801 s each on 16 vCPUs (AMD EPYC, Intel Xeon).", "HSE06 levels in VASP, 4 runs (98 atoms): 188 to 574 s each on 16 vCPUs (AMD EPYC, Intel Xeon).", "r²SCAN optical spectrum in VASP, 4 runs (98 atoms): 743 to 996 s each on 16 vCPUs (AMD EPYC, Intel Xeon)."]}